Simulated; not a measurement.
{"formula": "MgO2", "space_group": "Pa-3", "property": "point defect", "of": {"defect": "N on O's site"}, "method": {"name": "r²SCAN supercell at one k-point, searched from several starting structures in PBEsol, corrected for its size, and set against HSE06's band edges", "program": "VASP 6.6.1, with our DFT code for the band edges and the permittivity, and pydefect 0.10.1 for the correction", "known_error": "Twenty-four acceptors' levels were 0.26 eV from measured ones on average, and mostly too deep; formation energies were 0.5 eV off for Schottky and Frenkel pairs, nearly all in halides, and a like calculation of neutral oxygen vacancies was 0.8 eV off."}, "notes": ["Charges from +1 to −1 were calculated, in a supercell of 96 atoms whose images lie 9.7 Å apart. There, at one mean-value k-point, away from Γ, VASP relaxed nine defect structures with PBEsol, and then, with r²SCAN, the best at each charge that the defect held. A relaxation stops, often at its first step in the second functional, once it is predicted to gain under 4 meV more in the first or 8 meV in the second, and that gain is counted. One that runs out of steps may have up to 50 meV left. The size correction (after Kumagai and Oba) uses a static permittivity of 6.3.", "The remaining notes are on the crystal's structure and ground state.", "The gap in r²SCAN is typically 20 to 30% too narrow, by our tests."], "caution": "Some of these results are doubtful; see the notes after them.", "values": {"host_band_gap_eV": 6.36, "stable_charges": [1, 0, -1], "transition_levels": [{"charges": "+1/0", "above_valence_band_eV": 1.52, "below_conduction_band_eV": 4.84}, {"charges": "0/-1", "above_valence_band_eV": 2.88, "below_conduction_band_eV": 3.48}], "formation_energy_with_fermi_level_at_valence_band_top_eV": {"+1": 2.77, "0": 4.28, "-1": 7.16}, "formation_energy_with_fermi_level_in_mid_gap_eV": 3.99, "growth_for_these_energies": {"chemical_potentials_from_elements_at_0_K_eV": {"N": -1.26, "O": 0.0}, "in_equilibrium_with": ["the phases into which the crystal would decompose, in its place", "solid MgO from the Materials Project", "solid Mg(NO₃)₂ from the Materials Project"]}, "unpaired_electrons": {"+1": 0, "0": 1, "-1": 0}, "capture_of_a_carrier": {"charge_before": 0, "captures": "electron", "zero_phonon_line_eV": 3.48, "relaxation_energy_eV": 2.14, "mean_phonon_energy_meV": 69, "huang_rhys_factor": 31.2, "classical_barrier_to_nonradiative_capture_eV": 0.21, "emission_peak_if_radiative_eV": 1.33, "emission_width_at_300_K_eV": 0.97}}, "structure": {"cell": {"a": 4.834}, "sites": [["Mg", "4a", 0, 0, 0], ["O", "8c", 0.4112, 0.4112, 0.4112]], "relaxed_in": "r²SCAN", "starting_structure": "a calculated one from the Materials Project"}, "ground_state": {"method": "r²SCAN", "program": "our DFT code", "energy_above_hull_meV_per_atom": 121, "magnetic_order": "none"}, "notes_on_the_results": {"notes": ["Aligned by the mean electrostatic potential, HSE06's valence-band top lies 0.95 eV below r²SCAN's, and its conduction-band bottom 0.75 eV above r²SCAN's, whose gap is 4.66 eV with the supercell's settings. Unless it is said below, a deep level stays put while those edges move, so its depth changes by that edge's shift.", "At a charge of −1, it has 3 O at 1.38 to 1.44 Å, where O had 1 O at 1.49 Å, and lies 0.6 Å off the site, and one O atom has moved 2.0 Å towards the defect's site. At a charge of 0, with one unpaired electron and 60% of the atoms' spin on one N, it has 2 O at 1.33 to 1.36 Å, where O had 1 O at 1.49 Å, and lies 0.5 Å off the site, and one O atom has moved 1.9 Å towards the defect's site. At a charge of +1, it has 2 O at 1.25 to 1.29 Å, where O had 1 O at 1.49 Å, and lies 0.6 Å off the site, and one O atom has moved 2.2 Å towards the defect's site.", "By these energies the crystal can't form from O₂ at 1000 K and 1 bar (−1.10 eV for O), so, of the growths that its competing phases allow, the one that needs the least of that gas is taken, whether or not it is the best. These energies put the crystal 112 meV per atom above its competing phases of other formulas, so it is taken as level with them, which narrows the chemical potentials' range or fixes them.", "At a charge of 0 the defect can capture an electron from the conduction-band bottom, which frees 3.48 eV. The atoms then move, by 5.1 amu^½ Å in mass-weighted distance, and give 2.14 eV to phonons, so the emission peaks at 1.33 eV. Of that relaxation, 0.44 eV is the correction for the cell's size, mostly for the ions' polarisation beyond it. The motion and its forces are only those within the cell. By the forces that set off that motion, the phonons' mean energy is 69 meV, and so the Huang–Rhys factor is 31. That makes the band 0.90 eV wide at half its height in the cold, and 0.97 eV at 300 K. The two states' parabolas cross 0.21 eV up, which is the classical barrier to capture without light. Any error in HSE06's gap passes into these energies. Stiff modes rule the phonons' mean energy, so the Huang–Rhys factor is a lower bound. The electron is taken from its band's edge, though by this method it first traps itself in this crystal, by 3.11 eV, which would lower the zero-phonon line by as much. In our tests in GaN, this method's emission peaks were 0.15 to 0.9 eV too low.", "No growth is in equilibrium with so unstable a crystal. Its own atoms' chemical potentials are on average 0.11 eV higher than those that are used, and one element's may be several times that, which would shift the formation energies, but not the levels.", "Only the nearest neighbours are listed, so longer bonds may be left out. HSE06 often makes so wide a gap too narrow, by a few tenths of an eV or, in the widest, by over 2 eV, so levels may lie further from one edge or both than is given, and one just inside the true gap may be missed. The edges' error also passes into the formation energies of charged states, and of those with a shallow or localised carrier."]}, "run_times": {"this_property": ["Our DFT code, r²SCAN single point (12 atoms, 5×5×5 k-mesh): 5 s on 4 vCPUs (AMD EPYC).", "Our DFT code, HSE06 single point with band energies (12 atoms, 54 k-points, bands at 2 k-points): 20 s on 16 vCPUs (AMD EPYC).", "Our DFT code, r²SCAN single point with band energies (12 atoms, 250 k-points, bands at 4 k-points): 7 s on 4 vCPUs (AMD EPYC).", "Our DFT code, r²SCAN DFPT Γ-point phonons, permittivity and Born charges with their ground state (12 atoms, 5×5×5 k-mesh, further k-points of its own for the field's response): 13 s on 16 vCPUs (AMD EPYC).", "pydefect, finite-size charge corrections, 10 runs: 1 to 3 s each on 4 vCPUs (AMD EPYC), summing to 20 s.", "Its runs, timed or not, include those on the perfect crystal, and any on an element, but not those behind its hull of competing phases."]}}